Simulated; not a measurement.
{"formula": "Ag5AuZn6", "space_group": "Cmmm", "property": "optical response and colour of a metal", "method": {"name": "r²SCAN", "program": "dft", "known_error": "In our tests on 21 metals, its reflectance near 633 nm missed the measured one by 4 percentage points in the median, but by 19 to 28 in copper, TiN and AuAl₂, and in an earlier test by 38 in VN."}, "notes": ["The spectrum is that of independent particles, without local fields or spin–orbit coupling. The free electrons' damping isn't calculated, but taken as 0.1 eV. The transitions between bands are smeared by 0.1 eV, and their lifetimes, which would smooth peaks and dips, are left out.", "A reflectance is a flat surface's at normal incidence, and the colour is that of its mirror reflection in daylight. They and ε are means over polarisations. The film is free-standing and has that mean ε, and the sunlight is AM1.5G. The sphere is far smaller than the wavelength, and a value for a range is a mean over photon energy. The dip is the lowest clear local minimum from 390 to 750 nm, and its place is only rough.", "r²SCAN puts the filled d bands of Ag too high, so any transitions from them begin too low, in a true metal by some tenths of an eV.", "The lowest plasmon is taken as the first energy at which ε₁ rises through zero with an ε₂ under 2, or under 5 if that zero is sharp."], "structure": {"cell": {"a": 4.368, "b": 13.113, "c": 6.499}, "sites": [["Ag", "2a", 0, 0, 0], ["Ag", "4i", 0, 0.3334, 0], ["Ag", "4j", 0, 0.3296, 0.5], ["Au", "2d", 0, 0, 0.5], ["Zn", "4l", 0, 0.5, 0.2545], ["Zn", "8n", 0, 0.1651, 0.2494]], "relaxed_in": "r²SCAN", "starting_structure": "a calculated one from the Alexandria database"}, "values": {"unscreened_plasma_energy_of_free_electrons_eV": 8.7, "least_unscreened_plasma_energy_over_polarisations_eV": 8.53, "polarisation_of_plasmon_and_onset": "none, as they are those of the mean ε", "lowest_plasmon_eV": null, "interband_onset_eV": null, "reflectance_percent": {"450 nm": 57, "550 nm": 62, "633 nm": 81, "650 nm": 86}, "permittivity_at_633_nm": {"ε1": -11, "ε2": 4.9}, "dip_in_reflectance": {"wavelength_nm": 480, "reflectance_percent": 56}, "interband_ε2": {"0.5 eV": 36, "0.75 eV": 9.2, "1 eV": 3.8, "1.25 eV": 2.0, "1.5 eV": 1.3, "2 eV": 4.6, "3 eV": 10, "5 eV": 3.1}, "plasmonic_quality_−ε1/ε2_at_633_nm": 2.3, "colour_CIELAB": {"L*": 84, "a*": 8, "b*": 7, "C*": 11}, "sunlight_absorbed_by_an_opaque_piece_percent": 17, "daylight_through_a_10_nm_film_percent": 41, "width_of_hyperbolic_range_eV": 0.0, "absorption_of_a_small_sphere_in_water_um2_per_um3": {"400 to 700 nm": 22, "700 to 1350 nm": 0.61}, "mean_interband_ε2_from_800_to_2500_nm": 7.1}, "ground_state": {"method": "r²SCAN", "program": "dft", "energy_above_hull_meV_per_atom": 15, "magnetic_order": "none"}, "notes_on_the_results": {"notes": ["The free electrons' plasma energy is 8.70 eV (8.9 along a, 8.5 along b and 8.7 along c). The mean ε₁ first rises through zero at 7.13 eV, but with an ε₂ of 2.4 that is too damped to count as a plasmon. With such a loss a zero counts only if its width is under a fifth of its energy, and this one's width is more than that energy. The mean ε has no plasmon up to 22 eV.", "Up to 8 eV, the mean ε₂ of the transitions between bands has a local peak of 10 at 2.8 eV. It is already over 1 at 0.3 eV, the lowest energy that is looked at, so no onset is given.", "At 633 nm, depending on the polarisation, it reflects 84% along a, 84% along b and 75% along c, a contrast of 9 points.", "The absorption of a small sphere of it in water has no strong, clear peak between 0.5 and 5 eV, but rises to 154 μm² per μm³ by 5 eV. The sphere's plasmon needs ε₁ near −3.5 and a small ε₂.", "From 7.03 eV to 7.24 eV, ε₁ is negative for one polarisation and positive for another. But to count as hyperbolic it has to be larger in size than ε₂ in both, and no such range is 0.05 eV wide. Within that stretch it comes nearest at 7.15 eV, where ε is 0.04 + 2.5i along a, 0.06 + 2.5i along b and −0.06 + 2.3i along c."]}, "run_times": {"this_property": ["r²SCAN single point with independent-particle optics (12 atoms, 320 k-points, 80-point k-mesh for the optics, 153 bands, k·p interpolation between the k-points): 3.9 min on 4 vCPUs (Intel Xeon)."]}}